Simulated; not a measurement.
{"step": "C2* → 2 C*", "face": "θ-CuAl₂(001)", "about": "Part of a network of reactions for the thermal atomic layer deposition of CuAl2 on itself. The slab was cut from the crystal at rev-vdW-DF2's lattice (a = 6.044, c = 4.870 Å), and is 7.1 Å thick, with its lowest 55% of atoms held and Al outermost. In rev-vdW-DF2 it had the lowest surface energy of 29 endings of 9 low-index faces that aren't polar, each in its smallest cell, at chemical potentials midway between those of the film's equilibria with its two neighbouring solids. In rev-vdW-DF2's tests of this slab with Cl, CO and an adatom, a finer k-mesh than the energies' moved an energy of adsorption by up to 0.07 eV (5.8%), a wider cell (where the site was the same) by 0.02 eV (1.8%), and more held layers by 0.10 eV (8.0%), where the percentages are of those energies' mean size. The film is taken to be this form of the crystal, though it may grow in another, or be amorphous.", "method": "Plane-wave PAW DFT in our DFT code. rev-vdW-DF2 made the structures and vibrations, from starts that learned potentials proposed, and r²SCAN+rVV10, optB88-vdW and RPBE are single points on those structures. optB88-vdW is close kin to rev-vdW-DF2, so their agreement shows little, and RPBE has no dispersion, so it binds large fragments too weakly. A star marks what is adsorbed. Each fragment is alone in its cell on a clean face, where a film that grows is crowded and rough. Energies are electronic, with no zero-point energy unless they say so. The slab is Al64Cu24, with its lowest 48 atoms held, in a cell of 1.46 nm² by 22.5 Å, with a dipole correction. Its k-mesh is 3×3 for structures and 3×3 for energies, which are extrapolated from a Gaussian smearing of 0.2 eV. Each energy had a search for lower electronic states. rev-vdW-DF2's also tested for a magnet, and the other methods have spin only where it found one. Wavenumbers are with the slab held still, so by the reduced mass the stretch of a bond to one of its atoms is too low, by up to about half where that atom is much the lighter. Reactants and products are each at their lowest found, and apart, from runs that aren't among those timed here. Atoms count as bonded within 1.22 times the sum of their covalent radii plus 0.1 Å, and hollows of different stacking aren't told apart.", "search": "The learned potential PET-MAD began 18 scans and 40 guesses with the bonds half made, and refined the lowest, which it also tried at 24 other places. Another learned potential climbed from 32 copies of the lowest tops. DFT tried 4 of the lowest paths, and a lower one may exist. Moves between sites and conformers are taken to be faster than the step. One calculator jumped between all these structures, which is the likely cause of any warning on its trajectory's energy.", "known_errors": ["Against 15 barriers of small molecules on Ru, Rh, Ir and NiAl, derived from measurements (three are those of functionals that match molecular beams, one of them RPBE), the mean absolute error was 0.41 eV (46% of the mean size) in rev-vdW-DF2, 0.50 (55%) in r²SCAN+rVV10, 0.35 (39%) in optB88-vdW and 0.16 (18%) in RPBE. On average rev-vdW-DF2 put the 7 from the gas 0.56 eV (77%) too low, the 5 splittings on the surface 0.29 eV (31%) too low and the 3 recombinations 0.28 eV (22%) too high. In rev-vdW-DF2, 29 differences between them of over 0.2 eV (0.87 on average) were 58% off, and 86% had the right sign. So rev-vdW-DF2 missed our pass mark (0.2 eV and 25%, with differences under 50% off and 85% right in sign). RPBE met it. Trends between faces are barely tested. No measured case had a halogen, a precursor or a large ligand, or was on Mo or a silicide.", "No measured case had B, Si, P, a bare cluster or a C–C scission, and the error in an energy of formation grows with each atom.", "A random 162 steps were searched again on PET-MAD alone, about three times as hard and from another seed. In rev-vdW-DF2 its top was over 0.1 eV lower (about 14% of a typical barrier) in 24, and that much higher in 11. Only 10 of the lower ones were converged saddles that lead to the products, and those were at most 0.5 eV lower.", "As a test of the program alone, VASP made r²SCAN+rVV10 single points on the same structures for 1099 steps of smaller fragments without spin. Its barriers differed from our DFT code's by a mean 0.004 eV (0.6% of their mean size), and by at most 0.03."], "outcome": "The top is a saddle that was converged on DFT's forces, with a negative curvature along its mode. DFT relaxations from its two sides gave the structures before and after it. Those could stop at 0.05 eV/Å, so either may be a shelf and no true minimum.", "top_above_the_reactants_eV": {"rev-vdW-DF2": 2.01, "r²SCAN+rVV10": 2.04, "optB88-vdW": 1.96, "RPBE": 2.04, "range": "0.08 eV, 4% of their mean size (0.08 eV without RPBE)"}, "reaction_energy_eV": {"rev-vdW-DF2": 0.25, "r²SCAN+rVV10": 0.33, "optB88-vdW": 0.17, "RPBE": -0.02, "range": "0.35 eV, 182% of their mean size (0.16 eV without RPBE)", "signs": "too near zero to tell"}, "rates": {"about": "By transition-state theory, at kT/h over the highest in free energy of the top and the two sides, with no tunnelling, diffusion or count of equivalent paths. Where two fragments meet, a constant is per site, and is to be multiplied by both coverages. The adsorbate's atoms vibrate harmonically on a rigid slab, with imaginary modes and those under 50 cm⁻¹ raised to that, which understates the entropy of what is loosely bound.", "°C": [200, 300, 400], "forward": {"rev-vdW-DF2_zero_point_change_to_the_top_eV": -0.07, "rev-vdW-DF2_prefactor_over_the_top_at_300_°C_per_s": "1.1e+13", "log10_rate_constant_per_s": {"rev-vdW-DF2": [-7.7, -4.0, -1.4], "r²SCAN+rVV10": [-8.1, -4.3, -1.7], "optB88-vdW": [-7.1, -3.6, -1.0], "RPBE": [-8.1, -4.3, -1.7], "range": [1.0, 0.7, 0.7], "range_without_RPBE": [1.0, 0.7, 0.7]}}, "backward": {"rev-vdW-DF2_zero_point_change_to_the_top_eV": -0.04, "rev-vdW-DF2_prefactor_over_the_top_at_300_°C_per_s": "1.0e+13", "log10_rate_constant_per_s": {"rev-vdW-DF2": [-5.4, -2.2, 0.1], "r²SCAN+rVV10": [-4.9, -1.7, 0.5], "optB88-vdW": [-5.7, -2.4, -0.1], "RPBE": [-8.6, -4.8, -2.1], "range": [3.7, 3.1, 2.6], "range_without_RPBE": [0.8, 0.7, 0.6]}}}, "in_rev-vdW-DF2": {"apart": {"C2*": "C to 2 Al and 1 Cu (×2)", "C*": "C to 4 Al and 1 Cu"}, "along_the_path": {"before": {"eV_against_the_top_on_the_structures_mesh": -1.99, "parting_C1–C2_Å": 1.31, "bonded": "C to 3 Al (×2)"}, "top": {"eV_against_the_top_on_the_structures_mesh": 0.0, "parting_C1–C2_Å": 2.27, "bonded": "C to 3 Al; C to 4 Al and 1 Cu"}, "after": {"eV_against_the_top_on_the_structures_mesh": -1.23, "parting_C1–C2_Å": 3.0, "bonded": "C to 4 Al and 1 Cu; C to 4 Al and 2 Cu"}}, "at_the_top": {"bonds_to_the_slab_Å": {"C1–Al(s)": [1.96, 1.96, 2.05], "C2–Al(s)": [2.0, 2.06, 2.09, 2.11], "C2–Cu(s)": [2.1]}, "bader_charge_e": -4.13, "bader_charges_e": {"C1": -1.94, "C2": -2.19}, "work_function_eV": {"clean": 4.06, "with_it": 4.24}, "d_band_centre_of_the_bonded_atoms_when_clean_eV": -3.8, "largest_move_of_a_slab_atom_Å": 0.72, "wavenumbers_cm-1": "77 381 415 428 480 586", "structure_Å": "C1 0.00 0.00 1.21; C2 1.33 -0.99 -0.35; Al(s) -1.37 1.25 0.33; Al(s) -0.65 -1.53 0.17; Al(s) 1.52 0.95 0.42; Al(s) 1.13 -1.34 -2.37; Cu(s) 3.27 -0.41 -0.91; Al(s) 2.26 -2.70 0.11"}}, "doubts": ["Some of these results are doubtful; see the notes after them."], "notes_on_the_results": {"doubts": ["On a rigid slab the saddle has no imaginary mode, so its lowest one is left out of the rates."]}, "run_times": ["a search for a fragment's poses with the learned potential PET-MAD (90 atoms): 135 s on 16 vCPUs (AMD EPYC).", "a search for a step's saddles with the learned potential PET-MAD (90 atoms): 441 s on 16 vCPUs (AMD EPYC).", "rev-vdW-DF2 search for a saddle and its ends in our DFT code, with the learned potential PET-MAD choosing the steps, 2 runs (90 atoms): 844 to 1,458 s each on 16 vCPUs (AMD EPYC).", "rev-vdW-DF2 relaxation of a slab in our DFT code (88 atoms): 45 s on 16 vCPUs (AMD EPYC).", "rev-vdW-DF2 single point on a slab in our DFT code, with a search for lower electronic states, 3 runs (88 to 90 atoms): 23 to 221 s each on 16 vCPUs (AMD EPYC).", "r²SCAN+rVV10 single point on a slab in our DFT code, with a search for lower electronic states, 2 runs (88 to 90 atoms): 96 to 127 s each on 16 vCPUs (AMD EPYC).", "optB88-vdW single point on a slab in our DFT code, with a search for lower electronic states, 2 runs (88 to 90 atoms): 29 to 58 s each on 16 vCPUs (AMD EPYC).", "RPBE single point on a slab in our DFT code, with a search for lower electronic states, 2 runs (88 to 90 atoms): 28 to 42 s each on 16 vCPUs (AMD EPYC).", "searches for saddles and their ends with a learned potential, and not DFT (90 atoms): 25 s on one shared H100.", "rev-vdW-DF2 force constants of an adsorbate by finite differences in our DFT code (90 atoms): 384 s on 16 vCPUs (AMD EPYC)."]}